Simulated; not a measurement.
{"formula": "Na3Sr2YbBiAs2", "space_group": "Amm2", "property": "Bader charges", "method": {"name": "r²SCAN+rVV10, with Bader's analysis of the density", "program": "our DFT code", "known_error": "In our tests on over 100 crystals, our DFT code's and VASP's mean charges of an element differed by 0.01 e in the median, and by about 0.3 e at most, in perchlorates, where our DFT code's match a calculation with all the electrons."}, "notes": ["A Bader charge is not an oxidation state: in a salt it's usually smaller, and in an alloy it also counts how the atoms share the space.", "Our own script averages the atoms' charges, and gives any maximum of the density on a bond between two like atoms of a non-metal or metalloid to those atoms.", "Electrons between the atoms, as in an electride, count as an atom's unless the density has a maximum there.", "The values leave out spin–orbit coupling.", "The remaining notes are on the crystal's structure and ground state.", "r²SCAN binds trivalent Yb too weakly, by about 0.6 eV for each Yb atom beyond its usual error, and divalent YbCl₂ by 0.4, in our tests against measurement."], "caution": "The crystal's structure or ground state is in some doubt; see the notes after the results.", "structure": {"cell": {"a": 4.629, "b": 13.417, "c": 7.928}, "sites": [["Na", "2a", 0, 0, 0], ["Na", "4d", 0, 0.1272, 0.381], ["Sr", "4e", 0.5, 0.216, 0.0333], ["Yb", "2b", 0.5, 0, 0.6771], ["Bi", "2b", 0.5, 0, 0.2629], ["As", "4d", 0, 0.1604, 0.749]], "relaxed_in": "r²SCAN+rVV10", "starting_structure": "a calculated one from the Open Quantum Materials Database"}, "values": {"mean_charges_e": {"Na": 0.76, "Sr": 1.36, "Yb": 1.32, "Bi": -2.11, "As": -2.11}, "mean_basin_volumes_Å3": {"Na": 9.7, "Sr": 22.1, "Yb": 21.6, "Bi": 58.8, "As": 46.3}}, "ground_state": {"method": "r²SCAN+rVV10", "program": "our DFT code", "energy_above_hull_meV_per_atom": 76, "magnetic_order": "none"}, "notes_on_the_results": {"notes": ["The remaining notes are on the crystal's structure and ground state.", "r²SCAN puts ytterbium's filled 4f states too high, which often closes a gap. In that functional the crystal's electrons nearly fill whole bands, so the real one may well be a semiconductor.", "Spin–orbit coupling takes the ground state's density of states at the Fermi level from 0.10 to 0.00 per eV per atom."]}, "run_times": {"this_property": ["Our DFT code, r²SCAN+rVV10 single point with Bader charges (9 atoms, 360 k-points): 51 s on 16 vCPUs (Intel Xeon)."]}}